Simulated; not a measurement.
{"step": "cyclo[CCHCHCHCH]* → CHCHCHCCH*", "face": "CoSi₂(110)", "about": "Part of a network of reactions for the thermal atomic layer deposition of CoSi2 on itself. The slab was cut from the crystal at rev-vdW-DF2's lattice (a = 5.349 Å), and is 7.6 Å thick, with its lowest 60% of atoms held and Co and Si outermost. In rev-vdW-DF2 its surface energy is 16% above that of the lowest face that was tried, (111), at chemical potentials midway between those of the film's equilibria with its two neighbouring solids. In rev-vdW-DF2's tests of this slab with Cl, CO and an adatom, a finer k-mesh than the energies' moved an energy of adsorption by up to 0.03 eV (1.8%), a wider cell (where the site was the same) by 0.02 eV (1.3%), and more held layers by 0.03 eV (1.8%), where the percentages are of those energies' mean size.", "method": "Plane-wave PAW DFT in our DFT code. rev-vdW-DF2 made the structures and vibrations, from starts that learned potentials proposed, and r²SCAN+rVV10, optB88-vdW and RPBE are single points on those structures. optB88-vdW is close kin to rev-vdW-DF2, so their agreement shows little, and RPBE has no dispersion, so it binds large fragments too weakly. A star marks what is adsorbed. Each fragment is alone in its cell on a clean face, where a film that grows is crowded and rough. Energies are electronic, with no zero-point energy unless they say so. The slab is Co30Si60, with its lowest 54 atoms held, in a cell of 1.21 nm² by 22.5 Å, with a dipole correction. Its k-mesh is 2×2 shifted for structures and 3×3 shifted for energies, which are extrapolated from a Gaussian smearing of 0.2 eV. Each energy had a search for lower electronic states. rev-vdW-DF2's also tested for a magnet, and the other methods have spin only where it found one. Wavenumbers are with the slab held still, so by the reduced mass the stretch of a bond to one of its atoms is too low, by up to about half where that atom is much the lighter. Reactants and products are each at their lowest found, and apart, from runs that aren't among those timed here. Atoms count as bonded within 1.22 times the sum of their covalent radii plus 0.1 Å, and hollows of different stacking aren't told apart.", "search": "The learned potential PET-MAD began 18 scans and 40 guesses with the bonds half made, and refined the lowest, which it also tried at 24 other places. Another learned potential climbed from 32 copies of the lowest tops. DFT tried 4 of the lowest paths, and a lower one may exist. Moves between sites and conformers are taken to be faster than the step. One calculator jumped between all these structures, which is the likely cause of any warning on its trajectory's energy.", "known_errors": ["Against 15 barriers of small molecules on Ru, Rh, Ir and NiAl, derived from measurements (three are those of functionals that match molecular beams, one of them RPBE), the mean absolute error was 0.41 eV (46% of the mean size) in rev-vdW-DF2, 0.50 (55%) in r²SCAN+rVV10, 0.35 (39%) in optB88-vdW and 0.16 (18%) in RPBE. On average rev-vdW-DF2 put the 7 from the gas 0.56 eV (77%) too low, the 5 splittings on the surface 0.29 eV (31%) too low and the 3 recombinations 0.28 eV (22%) too high. In rev-vdW-DF2, 29 differences between them of over 0.2 eV (0.87 on average) were 58% off, and 86% had the right sign. So rev-vdW-DF2 missed our pass mark (0.2 eV and 25%, with differences under 50% off and 85% right in sign). RPBE met it. Trends between faces are barely tested. No measured case had a halogen, a precursor or a large ligand, or was on Mo or a silicide.", "A random 162 steps were searched again on PET-MAD alone, about three times as hard and from another seed. In rev-vdW-DF2 its top was over 0.1 eV lower (about 14% of a typical barrier) in 24, and that much higher in 11. Only 10 of the lower ones were converged saddles that lead to the products, and those were at most 0.5 eV lower.", "As a test of the program alone, VASP made r²SCAN+rVV10 single points on the same structures for 1099 steps of smaller fragments without spin. Its barriers differed from our DFT code's by a mean 0.004 eV (0.6% of their mean size), and by at most 0.03."], "outcome": "The top is a saddle that was converged on DFT's forces, with a negative curvature along its mode. DFT relaxations from its two sides gave the structures before and after it. Those could stop at 0.05 eV/Å, so either may be a shelf and no true minimum. The saddle's mode hardly changes the reacting C–C distance, so it's mainly another motion, such as a turn, a slide or an approach to the slab.", "top_above_the_reactants_eV": {"rev-vdW-DF2": 1.17, "r²SCAN+rVV10": 1.1, "optB88-vdW": 1.17, "RPBE": 1.31, "range": "0.21 eV, 18% of their mean size (0.07 eV without RPBE)"}, "reaction_energy_eV": {"rev-vdW-DF2": -0.42, "r²SCAN+rVV10": -0.64, "optB88-vdW": -0.43, "RPBE": -0.25, "range": "0.39 eV, 90% of their mean size (0.22 eV without RPBE)", "signs": "agree"}, "rates": {"about": "By transition-state theory, at kT/h over the highest in free energy of the top and the two sides, with no tunnelling, diffusion or count of equivalent paths. Where two fragments meet, a constant is per site, and is to be multiplied by both coverages. The adsorbate's atoms vibrate harmonically on a rigid slab, with imaginary modes and those under 50 cm⁻¹ raised to that, which understates the entropy of what is loosely bound.", "°C": [200, 300, 400], "forward": {"rev-vdW-DF2_zero_point_change_to_the_top_eV": -0.14, "rev-vdW-DF2_prefactor_over_the_top_at_300_°C_per_s": "4.1e+12", "log10_rate_constant_per_s": {"rev-vdW-DF2": [1.6, 3.6, 5.0], "r²SCAN+rVV10": [2.3, 4.2, 5.5], "optB88-vdW": [1.5, 3.5, 5.0], "RPBE": [0.1, 2.3, 3.9], "range": [2.2, 1.9, 1.6], "range_without_RPBE": [0.8, 0.7, 0.5]}}, "backward": {"rev-vdW-DF2_zero_point_change_to_the_top_eV": -0.1, "rev-vdW-DF2_prefactor_over_the_top_at_300_°C_per_s": "1.0e+13", "log10_rate_constant_per_s": {"rev-vdW-DF2": [-2.9, -0.1, 1.9], "r²SCAN+rVV10": [-4.5, -1.4, 0.8], "optB88-vdW": [-3.0, -0.1, 1.9], "RPBE": [-2.6, 0.2, 2.2], "range": [1.9, 1.6, 1.4], "range_without_RPBE": [1.6, 1.3, 1.1]}}}, "in_rev-vdW-DF2": {"apart": {"cyclo[CCHCHCHCH]*": "C to 1 Co and 1 Si; C to 1 Co; C to 1 Si", "CHCHCHCCH*": "C to 1 Co and 1 Si (×2); C to 1 Si; C to 1 Co (×2)"}, "along_the_path": {"before": {"eV_against_the_top_on_the_structures_mesh": -1.0, "parting_C2–C4_Å": 1.58, "bonded": "C to 1 Co and 1 Si; C to 1 Si (×3); C to 1 Co"}, "top": {"eV_against_the_top_on_the_structures_mesh": 0.0, "parting_C2–C4_Å": 3.06, "bonded": "C to 1 Co and 1 Si (×2); C to 1 Si (×3)"}, "after": {"eV_against_the_top_on_the_structures_mesh": -0.75, "parting_C2–C4_Å": 3.43, "bonded": "C to 1 Si (×2); C to 2 Si"}}, "at_the_top": {"bonds_to_the_slab_Å": {"C1–Si(s)": [2.0], "C1–Co(s)": [2.13], "C2–Si(s)": [1.88], "C4–Si(s)": [1.84], "C6–Si(s)": [2.05], "C8–Co(s)": [2.06], "C8–Si(s)": [2.33]}, "own_bonds_Å": {"C1–C2": 1.39, "C2–H3": 1.1, "C4–H5": 1.1, "C4–C6": 1.44, "C6–H7": 1.1, "C1–C8": 1.44, "C6–C8": 1.53, "C8–H9": 1.1}, "bader_charge_e": -2.44, "bader_charges_e": {"C1": -0.61, "C2": -0.71, "H3": 0.06, "C4": -0.76, "H5": 0.05, "C6": -0.42, "H7": 0.05, "C8": -0.18, "H9": 0.08}, "work_function_eV": {"clean": 5.09, "with_it": 4.52}, "d_band_centre_of_the_bonded_atoms_when_clean_eV": -1.17, "largest_move_of_a_slab_atom_Å": 0.33, "wavenumbers_cm-1": "177i 167 214 234 260 366 403 445 562 585 619 646 684 758 839 900 980 1108 1130 1151 1250 1294 1360 2987 2995 3009 3021", "structure_Å": "C1 0.00 0.00 1.19; C2 -1.39 -0.09 1.29; H3 -1.78 -0.55 2.21; C4 -0.58 -3.01 1.66; H5 -0.98 -3.65 2.46; C6 0.69 -2.39 1.90; H7 1.28 -2.80 2.72; C8 0.98 -0.89 1.74; H9 1.75 -0.54 2.44; Co(s) 1.81 -0.04 0.06; Si(s) 0.15 1.53 -0.09; Si(s) -2.52 0.53 -0.07; Si(s) -1.28 -3.17 -0.03; Si(s) 1.55 -2.37 0.03"}}, "run_times": ["a search for a fragment's poses with the learned potential PET-MAD (99 atoms): 992 s on 16 vCPUs (AMD EPYC).", "a search for a step's saddles with the learned potential PET-MAD (99 atoms): 1,669 s on 16 vCPUs (AMD EPYC).", "rev-vdW-DF2 search for a saddle and its ends in our DFT code, with the learned potential PET-MAD choosing the steps, 2 runs (99 atoms): 625 to 1,162 s each on 16 vCPUs (AMD EPYC).", "rev-vdW-DF2 relaxation of a slab in our DFT code (90 atoms): 25 s on 16 vCPUs (AMD EPYC).", "rev-vdW-DF2 single point on a slab in our DFT code, with a search for lower electronic states, 3 runs (90 to 99 atoms): 28 to 350 s each on 16 vCPUs (AMD EPYC).", "r²SCAN+rVV10 single point on a slab in our DFT code, with a search for lower electronic states, 2 runs (90 to 99 atoms): 111 to 234 s each on 16 vCPUs (AMD EPYC, Intel Xeon).", "optB88-vdW single point on a slab in our DFT code, with a search for lower electronic states, 2 runs (90 to 99 atoms): 38 to 46 s each on 16 vCPUs (AMD EPYC, Intel Xeon).", "RPBE single point on a slab in our DFT code, with a search for lower electronic states, 2 runs (90 to 99 atoms): 37 to 50 s each on 16 vCPUs (AMD EPYC, Intel Xeon).", "searches for saddles and their ends with a learned potential, and not DFT (99 atoms): 30 s on one shared H100.", "rev-vdW-DF2 force constants of an adsorbate by finite differences in our DFT code, 2 runs (99 atoms): 639 to 1,313 s each on 16 vCPUs (AMD EPYC, Intel Xeon)."]}